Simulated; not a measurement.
{"formula": "TlPd3O4", "space_group": "Fm-3m", "property": "lattice thermal conductivity", "of": {"temperature_K": 300}, "method": {"name": "the phonons' Boltzmann equation with three-phonon, four-phonon and isotope scattering, and wave-like tunnelling between branches, on forces from r²SCAN", "program": "The DFT code, phono3py 4.13 and FourPhonon 1.3, with our own scripts for the force constants and the isotopes' scattering", "known_error": "In our test of r²SCAN near 300 K on 44 crystals that are bonded in three dimensions, it lay typically 13% above single crystals' measured values and 50% above polycrystals', and one in ten was off by a factor of 2. Our tests used an earlier version of our scripts."}, "notes": ["The crystal is taken as perfectly ordered, and any mixing of its elements on one kind of site, as in a solid solution, would usually lower the conductivity, and greatly if their masses differ widely.", "The conductivity is a mean over directions, for the perfect lattice as it is at 0 K, whether or not that survives to this temperature.", "The force constants were fitted to the forces in 40 randomly displaced supercells, with Born charges found by perturbation theory with r²SCAN.", "The strongest bonds set the cubic forces' share, which says little of a loosely held atom.", "The carriers' medians are weighted by the heat that each mode carries, and that of the free path needn't be the product of the other two. These medians follow whichever modes still carry the heat, so more scattering can raise them.", "Branches are counted from the lowest at each wavevector.", "The phonons' mesh has 343 wavevectors, and a listed mode's share of the heat is that of all its equivalent wavevectors together. The modes nearest Γ also stand for the longer waves that the mesh misses, so their shares, and those of the lowest frequencies, depend on the mesh.", "Tunnelling between branches is in the conductivity, and is left out of the shares of the heat and of the medians.", "An element's sites are numbered in the order in which the structure lists them.", "Wavevectors q are in the reciprocal axes of the conventional cell.", "The vibrations are calculated without spin–orbit coupling, which can shift them with such heavy atoms.", "The remaining notes are on the crystal's structure and ground state.", "In our tests on compounds of Rh, Ir, Pd, Pt or Au with oxygen or a halogen, the gap in r²SCAN was typically 30 to 50% narrower than HSE06's, which may itself be too wide.", "With spin–orbit coupling a gap in r²SCAN is usually too narrow, so it needn't be nearer the real one than the gap without."], "caution": "Some of these results are doubtful; see the notes after them.", "structure": {"cell": {"a": 9.621}, "sites": [["Tl", "4a", 0, 0, 0], ["Tl", "4b", 0.5, 0.5, 0.5], ["Pd", "24d", 0, 0.25, 0.25], ["O", "32f", 0.1418, 0.1418, 0.1418]], "relaxed_in": "r²SCAN", "starting_structure": "a calculated one from the Materials Project"}, "values": {"conductivity_W_per_m_K": 9.6, "isotopically_pure_conductivity_W_per_m_K": 10, "conductivity_in_100_nm_grains_W_per_m_K": 7.2, "frequency_below_which_heat_is_carried_in_100_nm_grains_cm-1": {"50%": 120, "90%": 393}, "percent_of_heat_by_the_lowest_three_branches_in_100_nm_grains": 2, "lattice_thermal_diffusivity_mm2_per_s": 4.1, "isochoric_heat_capacity_MJ_per_m3_K": 2.31, "heat_carriers": {"median_free_path_nm": 26, "median_speed_km_per_s": 1.9, "median_lifetime_ps": 17, "percent_of_heat_capacity_that_carries_half_the_heat": 5.3}, "frequency_below_which_heat_is_carried_cm-1": {"50%": 98, "90%": 251}, "percent_of_heat_by_frequency_cm-1": {"0 to 50": 8, "50 to 100": 44, "100 to 150": 16, "150 to 200": 13, "200 to 250": 8, "250 to 300": 2, "300 to 350": 0, "350 to 400": 1, "400 to 450": 4, "over 450": 4}, "percent_of_heat_by_branch": {"1": 1, "2": 1, "3": 0, "4": 17, "5": 14, "6": 21, "7 to 48": 47}, "modes_that_carry_the_most_heat": [{"branch": 6, "at": "q = (3/7, 1/7, 1/7)", "equivalent_wavevectors": 24, "frequency_cm-1": 85, "speed_km_per_s": 4.5, "lifetime_ps": 22, "percent_of_heat": 7.8}, {"branch": 6, "at": "q = (2/7, 2/7, 0)", "equivalent_wavevectors": 12, "frequency_cm-1": 74, "speed_km_per_s": 4.7, "lifetime_ps": 20, "percent_of_heat": 4.3}, {"branch": 4, "at": "q = (5/7, 3/7, 1/7)", "equivalent_wavevectors": 48, "frequency_cm-1": 67, "speed_km_per_s": 1.9, "lifetime_ps": 31, "percent_of_heat": 3.6}, {"branch": 5, "at": "q = (5/7, 3/7, 1/7)", "equivalent_wavevectors": 48, "frequency_cm-1": 70, "speed_km_per_s": 2.0, "lifetime_ps": 26, "percent_of_heat": 3.0}, {"branch": 4, "at": "q = (2/7, 2/7, 0)", "equivalent_wavevectors": 12, "frequency_cm-1": 34, "speed_km_per_s": 2.0, "lifetime_ps": 70, "percent_of_heat": 2.8}, {"branch": 6, "at": "q = (2/7, 2/7, 2/7)", "equivalent_wavevectors": 8, "frequency_cm-1": 90, "speed_km_per_s": 4.5, "lifetime_ps": 19, "percent_of_heat": 2.2}, {"branch": 4, "at": "q = (6/7, 2/7, 0)", "equivalent_wavevectors": 24, "frequency_cm-1": 77, "speed_km_per_s": 2.3, "lifetime_ps": 27, "percent_of_heat": 2.2}, {"branch": 6, "at": "q = (4/7, 0, 0)", "equivalent_wavevectors": 6, "frequency_cm-1": 99, "speed_km_per_s": 3.8, "lifetime_ps": 29, "percent_of_heat": 1.7}], "heat_capacity_weighted_anharmonic_linewidth_percent_of_frequency": 1.7, "that_linewidth_without_four_phonon_scattering_percent": 0.3, "cubic_forces_at_classical_thermal_displacements_percent_of_harmonic": 14, "four_phonon_percent_of_heat_carrying_phonons_scattering": 13, "tunnelling_percent_of_conductivity": 2}, "ground_state": {"method": "r²SCAN", "program": "dft", "energy_above_hull_meV_per_atom": 0, "magnetic_order": "none"}, "notes_on_the_results": {"notes": ["The isotopes' scattering is by Tamura's formula, with each atom's density of modes from our own sum over 20,833 wavevectors, in place of phono3py's widths. The Boltzmann equation's time includes two further solutions that were made as checks.", "The conductivity may not be converged, since the mesh of phonons has only 343 wavevectors.", "The conductivity would be 42% higher without four-phonon scattering, and 3% higher in the relaxation-time approximation. The rise without four-phonon scattering is more than those collisions' share suggests, partly since it rests on modes with little other scattering, which are sampled coarsely.", "Our own correction for the longest sound waves, which phono3py's mesh samples poorly, gives 4% of the conductivity.", "The grains' walls are taken to scatter every phonon. The conductivity in grains includes 0.23 W/(m K) of tunnelling, which was calculated again with the walls' scattering added to the modes' widths.", "By the fitted force constants, the lowest optical mode at Γ is 23 cm⁻¹, with 86% of its kinetic energy on Tl (83% on Tl2) and 11% on Pd; and the lowest mode of the waves that double the cell, at L, is 24 cm⁻¹, moving the atoms mostly across the wavevector, with 100% of its kinetic energy on Tl (100% on Tl2). Under 40 cm⁻¹ the fit can be off by tens of cm⁻¹, and can hide a weak instability. A mode can be low because its atoms are heavy, so these shares needn't show which atom is held most loosely.", "A separate calculation of its harmonic spectrum, by frozen waves, found no imaginary mode at its own wavevectors."]}, "run_times": {"this_property": ["Drawing of randomly displaced supercells: 1 s on 4 vCPUs (AMD EPYC).", "r²SCAN single point, 44 runs: from 9 s (48 atoms, 9 k-points) to 30 s (48 atoms, 32 k-points) on 16 vCPUs (AMD EPYC), summing to 14 min.", "r²SCAN DFPT permittivity and Born charges with their ground state (16 atoms, 4×4×4 k-mesh, further k-points of its own for the field's response): 15 s on 16 vCPUs (AMD EPYC).", "phono3py and FourPhonon, phonon Boltzmann transport with three-phonon scattering and randomly sampled four-phonon processes, after a fit of force constants to given forces (16 atoms, 343 three-phonon q-points): 79 s on 16 vCPUs (AMD EPYC).", "Together these used 4.1 vCPU-hours."]}}